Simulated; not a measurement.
{"formula": "Ba2CuZrTe5", "space_group": "Cmc2_1", "property": "electric field gradients and quadrupole couplings", "method": {"name": "r²SCAN+rVV10", "program": "dft", "known_error": "In our tests on 74 crystals, 83 quadrupole couplings of various elements lay typically 10% from the measured ones, and within 25% four times in five, though small ones can be far off."}, "notes": ["The gradients are for atoms at rest. Vzz is the tensor's principal value of largest size. A coupling is the size of eQVzz/h, for the isotope's tabulated quadrupole moment Q (Stone, IAEA, INDC(NDS)-0833, 2021). A site's number counts its element's sites in the structure's order.", "Spin–orbit coupling is left out, which can move the gradients at and beside Te. In our tests it moved some heavy elements' by next to nothing, and Bi's in Bi₂Se₃ by over half."], "caution": "Some of these results are doubtful; see the notes after them.", "values": {"sites": {"Ba1": {"Vzz_1e21_V_per_m2": 6.01, "asymmetry": 0.21, "isotope": "137Ba", "quadrupole_coupling_size_MHz": 34.3, "highest_NQR_line_MHz": 17.3}, "Ba2": {"Vzz_1e21_V_per_m2": 5.64, "asymmetry": 0.47, "isotope": "137Ba", "quadrupole_coupling_size_MHz": 32.2, "highest_NQR_line_MHz": 16.7}, "Cu": {"Vzz_1e21_V_per_m2": 0.67, "asymmetry": 0.76, "Vzz_axis": "along a", "isotope": "63Cu", "quadrupole_coupling_size_MHz": 3.58, "highest_NQR_line_MHz": 1.96}, "Zr": {"Vzz_1e21_V_per_m2": -5.23, "asymmetry": 0.07, "isotope": "91Zr", "quadrupole_coupling_size_MHz": 22.3, "highest_NQR_line_MHz": 6.68}, "Te1": {"Vzz_1e21_V_per_m2": -18.2, "asymmetry": 0.33}, "Te2": {"Vzz_1e21_V_per_m2": -10.9, "asymmetry": 0.76}, "Te3": {"Vzz_1e21_V_per_m2": -8.28, "asymmetry": 0.24}, "Te4": {"Vzz_1e21_V_per_m2": 11.1, "asymmetry": 0.07}, "Te5": {"Vzz_1e21_V_per_m2": 29.0, "asymmetry": 0.2}}}, "structure": {"cell": {"a": 4.362, "b": 19.801, "c": 13.642}, "sites": [["Ba", "4a", 0, 0.1199, 0], ["Ba", "4a", 0, 0.1229, 0.3658], ["Cu", "4a", 0, 0.4273, 0.0995], ["Zr", "4a", 0, 0.1891, 0.6874], ["Te", "4a", 0, 0.0433, 0.6949], ["Te", "4a", 0, 0.3023, 0.3315], ["Te", "4a", 0, 0.3017, 0.0411], ["Te", "4a", 0, 0.3377, 0.6831], ["Te", "4a", 0, 0.4971, 0.9396]], "relaxed_in": "r²SCAN+rVV10", "starting_structure": "a calculated one from the Alexandria database"}, "ground_state": {"method": "r²SCAN+rVV10", "program": "dft", "energy_above_hull_meV_per_atom": 54, "magnetic_order": "none"}, "notes_on_the_results": {"notes": ["At Cu, a coarser mesh of k-points changes the gradient by 9%.", "By Löwdin's projections, Cu's d orbitals hold 9.73 electrons, and dxy + dx²−y² − (dxz + dyz)/2 − dz² is +0.02, with z along the axis of Vzz. These counts move charge from anions to cations, so they compare only between sites with like neighbours, and to about 0.03 electron. A positive imbalance makes Vzz more positive, but uneven p orbitals, which aren't counted, often outweigh it.", "At Ba1, Ba2, Zr, Te1, Te2, Te3, Te4 and Te5, a coarser mesh of k-points may change the gradient by up to a quarter, or by 0.04 × 10²¹ V/m² where it is small."]}, "run_times": {"this_property": ["r²SCAN+rVV10 single point with electric field gradients, 2 runs (18 atoms): 1.8 min (160 k-points) and 2.2 min (432 k-points) on 16 vCPUs (Intel Xeon).", "r²SCAN+rVV10 single point (18 atoms, 160 k-points): 88 s on 16 vCPUs (Intel Xeon).", "Together these used 88 vCPU-minutes."]}}